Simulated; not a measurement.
{"formula": "NbFeAs", "space_group": "Pnma", "property": "shifts of the vibrations at Γ with pressure", "method": {"name": "harmonic modes at Γ, from force constants by displacements in r²SCAN, in cells with 2% less and more volume, with the shape and atoms relaxed, in the same magnetic order", "program": "The DFT code, with our own scripts for the modes and their slopes", "known_error": "In our only test on a metal, Sb, the slope was nearly twice the measured one, while in 14 insulators without moments, half of 62 measured slopes, all under 10 cm⁻¹ per GPa, were met within 0.4."}, "notes": ["A Grüneisen parameter is −d ln ν/d ln V, and a slope is that times the frequency over the bulk modulus, both at zero pressure and 0 K.", "In our tests, two codes' Grüneisen parameters differed by up to 0.15 for lines above 170 cm⁻¹, and mostly by up to 0.4 for those from 90 to 150, and none under 90 was compared. For a line near 90 cm⁻¹ that pressure softens fast, they were −5.9 and −4.4.", "In our tests on 20 non-magnetic metals in r²SCAN, 1.5 times the k-points along each axis changed the highest line's Grüneisen parameter by 3% or less in 18, and by 10 and 14% in the other two.", "The magnetic order lowers the symmetry, and so splits some lines. Their means are given.", "The k-points can move a metal's low modes far: in our tests a denser mesh raised one by half in one metal, and made a large imaginary one real in another.", "The remaining notes are on the crystal's structure and ground state.", "r²SCAN puts the magnetic metals Cr, Fe and Co too low in energy beside many of their compounds, so one that has been made can seem unstable, most of all where that element is among its competing phases.", "r²SCAN can give a metal moments that are too large, or that the real one lacks, and can choose the wrong order."], "caution": "Some of these results are doubtful; see the notes after them.", "structure": {"cell": {"a": 6.429, "b": 3.578, "c": 7.654}, "sites": [["Nb", "4c", 0.0412, 0.25, 0.1642], ["Fe", "4c", 0.1305, 0.25, 0.556], ["As", "4c", 0.2586, 0.25, 0.8618]], "relaxed_in": "r²SCAN", "starting_structure": "a calculated one from the Open Quantum Materials Database"}, "values": {"highest_mode_slope_cm-1_per_GPa": 3.3, "highest_mode_gruneisen_parameter": 1.81, "least_gruneisen_parameter_of_modes_from_50_cm-1": 0.9, "modes": [{"frequency_cm-1": 90, "symmetry": "Ag", "allowed_in": "Raman", "gruneisen_parameter": 2.4, "slope_cm-1_per_GPa": 1.3, "kinetic_energy_and_motion": "Nb 50%, As 40%"}, {"frequency_cm-1": 100, "symmetry": "B1u", "allowed_in": "infrared", "gruneisen_parameter": 1.7, "slope_cm-1_per_GPa": 1.1, "kinetic_energy_and_motion": "Nb 42%, Fe 29%, As 29%"}, {"frequency_cm-1": 102, "symmetry": "Ag", "allowed_in": "Raman", "gruneisen_parameter": 0.9, "slope_cm-1_per_GPa": 0.6, "kinetic_energy_and_motion": "As 44%, Nb 32%, Fe 24%"}, {"frequency_cm-1": 105, "symmetry": "B1g", "allowed_in": "Raman", "gruneisen_parameter": 2.0, "slope_cm-1_per_GPa": 1.3, "kinetic_energy_and_motion": "Nb 59%, As 38%"}, {"frequency_cm-1": 120, "symmetry": "B2g", "allowed_in": "Raman", "gruneisen_parameter": 1.6, "slope_cm-1_per_GPa": 1.2, "kinetic_energy_and_motion": "Nb 69%, As 30%"}, {"frequency_cm-1": 122, "symmetry": "B3u", "allowed_in": "infrared", "gruneisen_parameter": 2.9, "slope_cm-1_per_GPa": 2.2, "kinetic_energy_and_motion": "Nb 43%, Fe 29%, As 28%"}, {"frequency_cm-1": 122, "symmetry": "Au", "allowed_in": "neither Raman nor infrared", "gruneisen_parameter": 2.2, "slope_cm-1_per_GPa": 1.6, "kinetic_energy_and_motion": "Fe 74%, As 26%"}, {"frequency_cm-1": 154, "symmetry": "B3u", "allowed_in": "infrared", "gruneisen_parameter": 1.6, "slope_cm-1_per_GPa": 1.5, "kinetic_energy_and_motion": "Nb 66%, Fe 25%"}, {"frequency_cm-1": 160, "symmetry": "B3g", "allowed_in": "Raman", "gruneisen_parameter": 0.9, "slope_cm-1_per_GPa": 0.9, "kinetic_energy_and_motion": "Fe 58%, As 31%"}, {"frequency_cm-1": 162, "symmetry": "Au", "allowed_in": "neither Raman nor infrared", "gruneisen_parameter": 1.8, "slope_cm-1_per_GPa": 1.8, "kinetic_energy_and_motion": "Nb 99%"}, {"frequency_cm-1": 167, "symmetry": "B1g", "allowed_in": "Raman", "gruneisen_parameter": 0.9, "slope_cm-1_per_GPa": 1.0, "kinetic_energy_and_motion": "Fe 73%, Nb 19%"}, {"frequency_cm-1": 171, "symmetry": "B1u", "allowed_in": "infrared", "gruneisen_parameter": 1.97, "slope_cm-1_per_GPa": 2.1, "kinetic_energy_and_motion": "Nb 55%, Fe 32%"}, {"frequency_cm-1": 172, "symmetry": "B3g", "allowed_in": "Raman", "gruneisen_parameter": 1.93, "slope_cm-1_per_GPa": 2.1, "kinetic_energy_and_motion": "Nb 87%"}, {"frequency_cm-1": 172, "symmetry": "B2g", "allowed_in": "Raman", "gruneisen_parameter": 1.72, "slope_cm-1_per_GPa": 1.8, "kinetic_energy_and_motion": "Nb 56%, Fe 25%, As 19%"}, {"frequency_cm-1": 172, "symmetry": "B2u", "allowed_in": "infrared", "gruneisen_parameter": 2.04, "slope_cm-1_per_GPa": 2.2, "kinetic_energy_and_motion": "Fe 65%, Nb 35%"}, {"frequency_cm-1": 178, "symmetry": "Ag", "allowed_in": "Raman", "gruneisen_parameter": 1.86, "slope_cm-1_per_GPa": 2.1, "kinetic_energy_and_motion": "Nb 66%, Fe 25%"}, {"frequency_cm-1": 184, "symmetry": "B1u", "allowed_in": "infrared", "gruneisen_parameter": 2.43, "slope_cm-1_per_GPa": 2.8, "kinetic_energy_and_motion": "Fe 59%, Nb 41%"}, {"frequency_cm-1": 190, "symmetry": "B2g", "allowed_in": "Raman", "gruneisen_parameter": 1.94, "slope_cm-1_per_GPa": 2.3, "kinetic_energy_and_motion": "Nb 44%, Fe 39%, As 17%"}, {"frequency_cm-1": 206, "symmetry": "B3u", "allowed_in": "infrared", "gruneisen_parameter": 2.23, "slope_cm-1_per_GPa": 2.9, "kinetic_energy_and_motion": "Fe 72%, As 16%; stretches Fe–As"}, {"frequency_cm-1": 206, "symmetry": "Ag", "allowed_in": "Raman", "gruneisen_parameter": 1.75, "slope_cm-1_per_GPa": 2.2, "kinetic_energy_and_motion": "Fe 61%, Nb 28%"}, {"frequency_cm-1": 207, "symmetry": "B2g", "allowed_in": "Raman", "gruneisen_parameter": 1.49, "slope_cm-1_per_GPa": 1.9, "kinetic_energy_and_motion": "Fe 75%, As 22%; stretches Fe–As"}, {"frequency_cm-1": 235, "symmetry": "B2g", "allowed_in": "Raman", "gruneisen_parameter": 2.08, "slope_cm-1_per_GPa": 3.0, "kinetic_energy_and_motion": "As 49%, Nb 26%, Fe 25%; stretches Fe–As"}, {"frequency_cm-1": 243, "symmetry": "Au", "allowed_in": "neither Raman nor infrared", "gruneisen_parameter": 2.04, "slope_cm-1_per_GPa": 3.1, "kinetic_energy_and_motion": "As 74%, Fe 25%; stretches Fe–As"}, {"frequency_cm-1": 245, "symmetry": "B3u", "allowed_in": "infrared", "gruneisen_parameter": 1.81, "slope_cm-1_per_GPa": 2.8, "kinetic_energy_and_motion": "As 57%, Nb 32%"}, {"frequency_cm-1": 246, "symmetry": "B3g", "allowed_in": "Raman", "gruneisen_parameter": 1.88, "slope_cm-1_per_GPa": 2.9, "kinetic_energy_and_motion": "As 61%, Fe 38%; stretches Fe–As"}, {"frequency_cm-1": 258, "symmetry": "B1u", "allowed_in": "infrared", "gruneisen_parameter": 1.62, "slope_cm-1_per_GPa": 2.6, "kinetic_energy_and_motion": "As 76%, Nb 16%"}, {"frequency_cm-1": 262, "symmetry": "B2u", "allowed_in": "infrared", "gruneisen_parameter": 1.73, "slope_cm-1_per_GPa": 2.8, "kinetic_energy_and_motion": "As 66%, Nb 24%; stretches Fe–As"}, {"frequency_cm-1": 262, "symmetry": "Ag", "allowed_in": "Raman", "gruneisen_parameter": 1.95, "slope_cm-1_per_GPa": 3.2, "kinetic_energy_and_motion": "As 51%, Fe 28%, Nb 20%; stretches Fe–As"}, {"frequency_cm-1": 265, "symmetry": "B2g", "allowed_in": "Raman", "gruneisen_parameter": 1.55, "slope_cm-1_per_GPa": 2.5, "kinetic_energy_and_motion": "As 64%, Fe 34%; stretches Fe–As"}, {"frequency_cm-1": 267, "symmetry": "B3u", "allowed_in": "infrared", "gruneisen_parameter": 1.74, "slope_cm-1_per_GPa": 2.9, "kinetic_energy_and_motion": "As 56%, Fe 38%; stretches Fe–As"}, {"frequency_cm-1": 273, "symmetry": "B1g", "allowed_in": "Raman", "gruneisen_parameter": 1.91, "slope_cm-1_per_GPa": 3.2, "kinetic_energy_and_motion": "As 54%, Fe 23%, Nb 22%; stretches Fe–As"}, {"frequency_cm-1": 281, "symmetry": "Ag", "allowed_in": "Raman", "gruneisen_parameter": 1.76, "slope_cm-1_per_GPa": 3.1, "kinetic_energy_and_motion": "Fe 51%, As 46%; stretches Fe–As"}, {"frequency_cm-1": 292, "symmetry": "B1u", "allowed_in": "infrared", "gruneisen_parameter": 1.81, "slope_cm-1_per_GPa": 3.3, "kinetic_energy_and_motion": "As 49%, Fe 46%; stretches Fe–As"}], "bulk_modulus_GPa": 161, "percent_change_of_axes_for_1_percent_of_volume": {"a": 0.25, "b": 0.28, "c": 0.48}}, "ground_state": {"method": "r²SCAN", "program": "dft", "energy_above_hull_meV_per_atom": 135, "magnetic_order": "antiferromagnetic"}, "notes_on_the_results": {"notes": ["If it's really a metal, free electrons largely hide the infrared lines.", "A separate calculation of its harmonic spectrum, by frozen waves, found no imaginary mode at its own wavevectors.", "The remaining notes are on the crystal's structure and ground state.", "Another structure of this formula, one built by analogy with a form of NbFeSb, in space group F-43m, lies 56 meV per atom below the crystal.", "In its magnetic order, a distortion strains the crystal by up to 0.4% and shifts atoms by up to 0.02 Å, which is averaged out in the structure that is given."]}, "run_times": {"this_property": ["r²SCAN relaxation in a fixed cell, 9 runs (24 atoms, 240 k-points, spin-polarised): from 58 s (2 steps) to 2.1 min (5 steps) on 16 vCPUs (AMD EPYC), summing to 14 min.", "r²SCAN finite-difference Γ-point phonons with their ground state, 3 runs (24 atoms, 240 k-points, spin-polarised): 2.1 to 2.4 h each on 16 vCPUs (AMD EPYC), summing to 6.8 h.", "Together these used 112 vCPU-hours."]}}